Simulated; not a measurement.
{"formula": "Mn3Fe", "space_group": "Cmcm", "property": "Bader charges", "method": {"name": "r²SCAN, with Bader's analysis of the density", "program": "our DFT code", "known_error": "In our tests on over 100 crystals, our DFT code's and VASP's mean charges of an element differed by 0.01 e in the median, and by about 0.3 e at most, in perchlorates, where our DFT code's match a calculation with all the electrons."}, "notes": ["A Bader charge is not an oxidation state: in a salt it's usually smaller, and in an alloy it also counts how the atoms share the space.", "Our own script averages the atoms' charges, and gives any maximum of the density on a bond between two like atoms of a non-metal or metalloid to those atoms.", "Electrons between the atoms, as in an electride, count as an atom's unless the density has a maximum there.", "The remaining notes are on the crystal's structure and ground state.", "r²SCAN puts the magnetic metals Cr, Fe and Co too low in energy beside many of their compounds, so one that has been made can seem unstable, most of all where that element is among its competing phases.", "A non-collinear magnetic order, of which none was calculated, may be lower.", "r²SCAN can give a metal moments that are too large, or that the real one lacks, and can choose the wrong order.", "r²SCAN's large moments on Mn made several metals' volumes over 5% too large in our tests."], "structure": {"cell": {"a": 5.525, "b": 8.753, "c": 4.334}, "sites": [["Mn", "4c", 0, 0.1577, 0.25], ["Mn", "8g", 0.2475, 0.8999, 0.25], ["Fe", "4c", 0, 0.6404, 0.25]], "relaxed_in": "r²SCAN", "starting_structure": "a calculated one from the Open Quantum Materials Database"}, "values": {"mean_charges_e": {"Mn": 0.11, "Fe": -0.34}, "mean_basin_volumes_Å3": {"Mn": 12.9, "Fe": 13.7}}, "ground_state": {"method": "r²SCAN", "program": "our DFT code", "energy_above_hull_meV_per_atom": 84, "magnetic_order": "ferrimagnetic"}, "notes_on_the_results": {"notes": ["The remaining notes are on the crystal's structure and ground state.", "The crystal's relaxation began in space group P6_3/mmc with 8 atoms in the primitive cell, and didn't keep that symmetry.", "Another structure of this formula, one built by analogy with a form of FeNi₃, in space group P4/mmm, lies 34 meV per atom below the crystal."]}, "run_times": {"this_property": ["Our DFT code, r²SCAN single point with Bader charges (8 atoms, 864 k-points, spin-polarised): 42 s on 16 vCPUs (AMD EPYC)."]}}